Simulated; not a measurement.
{"formula": "Ba3SnS4", "space_group": "Pmm2", "property": "band gap under pressure", "method": {"name": "r²SCAN+rVV10, from cells of slightly less and more volume with the shape and atoms relaxed, at 0 K", "program": "dft", "known_error": "In our tests of r²SCAN on nine mostly stiff crystals without moments, the gap's dE/d ln V was on average 1.0 eV from the measured one and its dE/dP 7 meV per GPa, though a soft crystal's error per GPa can be many times that."}, "notes": ["The slopes leave out spin–orbit coupling, which can change them."], "caution": "Some of these results are doubtful; see the notes after them.", "values": {"gap_slope_with_pressure_meV_per_GPa": null, "gap_slope_with_log_volume_eV": null, "least_direct_gap_slope_with_log_volume_eV": null, "hydrostatic_bulk_modulus_GPa": 36.0}, "structure": {"cell": {"a": 4.433, "b": 12.254, "c": 4.528}, "sites": [["Ba", "1a", 0, 0, 0], ["Ba", "2h", 0.5, 0.2626, 0.5027], ["Sn", "1b", 0, 0.5, 0.9447], ["S", "1c", 0.5, 0, 0.4981], ["S", "1d", 0.5, 0.5, 0.2713], ["S", "2g", 0, 0.2591, 1.0041]], "relaxed_in": "r²SCAN+rVV10", "starting_structure": "a calculated one from the Open Quantum Materials Database"}, "ground_state": {"method": "r²SCAN+rVV10", "program": "dft", "energy_above_hull_meV_per_atom": 53, "band_gap_eV": 0.99, "band_gap_with_spin_orbit_eV": 0.97, "magnetic_order": "none"}, "notes_on_the_results": {"notes": ["With 2% less and more volume (steps of 0.02 in ln V), and the shape and atoms relaxed, the pressure changes by +0.69 and −0.75 GPa, which is a bulk modulus of 36.0 GPa. Each 1% of volume changes a by 0.05%, b by 0.57% and c by 0.38%.", "The r²SCAN+rVV10 gap changes by −66 meV when squeezed and by +82 meV when stretched. Those make no single slope. The squeezed side alone gives a dE/d ln V of 3.31 eV and the stretched side 4.09, and neither counts as a result.", "The least direct gap changes by −66 meV when squeezed and by +82 meV when stretched. Those make no single slope. The squeezed side alone gives a dE/d ln V of 3.31 eV and the stretched side 4.09, and neither counts as a result.", "The remaining notes are on the crystal's structure and ground state.", "Learned potentials relaxed some other structures of this formula and put them higher, and DFT didn't calculate them, so one may still be lower.", "At its size, the gap in r²SCAN+rVV10 is typically 20 to 40% too narrow, by our tests, and can be under half the real one."]}, "run_times": {"this_property": ["r²SCAN+rVV10 relaxation in a fixed cell, 8 runs (8 atoms, 144 k-points): from 15 s (4 steps) to 30 s (5 steps) on 16 vCPUs (Intel Xeon), summing to 3.0 min.", "r²SCAN+rVV10 single point with band energies, 3 runs (8 atoms, bands at 36 k-points): from 31 s (40 k-points) to 38 s (100 k-points) on 4 vCPUs (Intel Xeon), summing to 1.8 min.", "Together these used 55 vCPU-minutes."]}}